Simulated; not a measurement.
{"series": "HfO2 with n Ce on cation sites, in a cell of 32 formula units, stress-free", "what_changes": "the number n", "about": "These values are gathered from the members' own records, and the series may have further members that aren't given here. A pair of members is compared in the methods that have both. The methods disagree on it if two put it in opposite orders, each by more than any stated margin, and it's otherwise too close to tell if one is within that margin. Signs are counted likewise. A percentage is null where the mean size is within the margin. Agreement between methods doesn't show that they're right.", "quantities": [{"quantity": "the monoclinic (P2₁/c) phase's energy over the polar phase's, in meV per formula unit", "methods_and_checks": ["DFT, from structures that the learned potential PET-MAD proposed. Each semilocal functional has its own relaxations, and any other method is a single point on those of r²SCAN+rVV10. The nearest checks against measurements follow, for r²SCAN+rVV10. The tetragonal phase's energy over the monoclinic's at 0 K, against the heats of that change in hot HfO2 and ZrO2: 28% too high on 2 values (mark 30%); the change is 98% off. This missed our marks. Whether the dopants with which one lab found a high remanent polarisation (Y, La, Sr, Ba, Nd, Sm and Er) favour polar over monoclinic HfO2, at 6.25%, more than those with a low one (Al, Ga, In, Mg, Co and Ni): 42 of 42 pairs go the right way. This met our marks. The order within either group wasn't tested. Which way HfO2's phases move with more Y, Sr, Ba, Mg or Ce, against experiment: 5 of 6 go the right way. This met our marks. The wrong one is Mg's."], "members": [{"member": "n = 0 (Hf32O64)", "r²SCAN+rVV10": -44.2, "r²SCAN": -61.7, "PBEsol": -60.8, "LDA": -49.6, "HSE06": -69.3, "RPA@r²SCAN": -45.1}, {"member": "n = 1 (Hf31CeO64)", "r²SCAN+rVV10": -36.3, "r²SCAN": -53.9, "PBEsol": -53.3, "LDA": -41.5, "HSE06": -62.7}, {"member": "n = 2 (Hf30Ce2O64)", "r²SCAN+rVV10": -27.7, "r²SCAN": -45.6, "PBEsol": -45.4, "LDA": -32.8, "HSE06": -56.1}, {"member": "n = 3 (Hf29Ce3O64)", "r²SCAN+rVV10": -19.8, "r²SCAN": -38.1, "PBEsol": -38.1, "LDA": -24.6, "HSE06": -49.4}, {"member": "n = 4 (Hf28Ce4O64)", "r²SCAN+rVV10": -13.3, "r²SCAN": -31.9, "PBEsol": -32.0, "LDA": -17.9, "HSE06": -44.6}, {"member": "n = 6 (Hf26Ce6O64)", "note": "No value, as the monoclinic phase distorted past our own limits for counting it as that phase."}, {"member": "n = 8 (Hf24Ce8O64)", "note": "No value, as the monoclinic phase distorted past our own limits for counting it as that phase."}, {"member": "n = 12 (Hf20Ce12O64)", "note": "No value, as the monoclinic phase relaxed to a structure nearer to the tetragonal phase."}], "agreement": {"margin": 2.0, "all methods": {"on_each_member's_sign": {"agree": 5, "disagree": 0}, "on_each_pair's_order": {"agree": 10, "disagree": 0}}, "r²SCAN against r²SCAN+rVV10": {"on_each_member's_sign": {"agree": 5, "disagree": 0}, "on_each_pair's_order": {"agree": 10, "disagree": 0}, "mean_difference": -18.0, "mean_absolute_difference_as_percent_of_the_mean_size": 63.6, "mean_absolute_difference_in_changes_between_members_as_percent_of_their_mean_size": 3.7}, "PBEsol against r²SCAN+rVV10": {"on_each_member's_sign": {"agree": 5, "disagree": 0}, "on_each_pair's_order": {"agree": 10, "disagree": 0}, "mean_difference": -17.7, "mean_absolute_difference_as_percent_of_the_mean_size": 62.5, "mean_absolute_difference_in_changes_between_members_as_percent_of_their_mean_size": 7.0}, "LDA against r²SCAN+rVV10": {"on_each_member's_sign": {"agree": 5, "disagree": 0}, "on_each_pair's_order": {"agree": 10, "disagree": 0}, "mean_difference": -5.02, "mean_absolute_difference_as_percent_of_the_mean_size": 17.8, "mean_absolute_difference_in_changes_between_members_as_percent_of_their_mean_size": 2.6}, "HSE06 against r²SCAN+rVV10": {"on_each_member's_sign": {"agree": 5, "disagree": 0}, "on_each_pair's_order": {"agree": 10, "disagree": 0}, "mean_difference": -28.2, "mean_absolute_difference_as_percent_of_the_mean_size": 99.6, "mean_absolute_difference_in_changes_between_members_as_percent_of_their_mean_size": 19.9}}}, {"quantity": "the tetragonal (P4₂/nmc) phase's energy over the polar phase's, in meV per formula unit", "methods_and_checks": ["DFT, from structures that the learned potential PET-MAD proposed. Each semilocal functional has its own relaxations, and any other method is a single point on those of r²SCAN+rVV10. The nearest checks against measurements follow, for r²SCAN+rVV10. The tetragonal phase's energy over the monoclinic's at 0 K, against the heats of that change in hot HfO2 and ZrO2: 28% too high on 2 values (mark 30%); the change is 98% off. This missed our marks. Whether the dopants with which one lab found a high remanent polarisation (Y, La, Sr, Ba, Nd, Sm and Er) favour polar over monoclinic HfO2, at 6.25%, more than those with a low one (Al, Ga, In, Mg, Co and Ni): 42 of 42 pairs go the right way. This met our marks. The order within either group wasn't tested. Which way HfO2's phases move with more Y, Sr, Ba, Mg or Ce, against experiment: 5 of 6 go the right way. This met our marks. The wrong one is Mg's."], "members": [{"member": "n = 0 (Hf32O64)", "r²SCAN+rVV10": 81.3, "r²SCAN": 82.7, "PBEsol": 75.3, "LDA": 68.3, "HSE06": 77.2, "RPA@r²SCAN": 74.4}, {"member": "n = 1 (Hf31CeO64)", "r²SCAN+rVV10": 73.8, "r²SCAN": 75.7, "PBEsol": 67.3, "LDA": 59.2, "HSE06": 70.2}, {"member": "n = 2 (Hf30Ce2O64)", "r²SCAN+rVV10": 67.2, "r²SCAN": 69.7, "PBEsol": 60.2, "LDA": 50.8, "HSE06": 64.2}, {"member": "n = 3 (Hf29Ce3O64)", "r²SCAN+rVV10": 56.3, "r²SCAN": 59.7, "PBEsol": 49.2, "LDA": 38.1, "HSE06": 55.2}, {"member": "n = 4 (Hf28Ce4O64)", "note": "Its own record lists a doubt. The cell that is listed as tetragonal is so only on average. It has distorted with the cell's own period, and only 25% of the Hf and Zr that could have eight bonds keep them. An undistorted tetragonal phase would lie higher.", "r²SCAN+rVV10": 40.4, "r²SCAN": 42.5, "PBEsol": 35.0, "LDA": 29.3, "HSE06": 45.2}, {"member": "n = 6 (Hf26Ce6O64)", "note": "Its own record lists a doubt. The cell that is listed as tetragonal is so only on average. It has distorted with the cell's own period, and only 23% of the Hf and Zr that could have eight bonds keep them. An undistorted tetragonal phase would lie higher.", "r²SCAN+rVV10": 16.7, "r²SCAN": 19.4, "LDA": 6.3, "HSE06": 23.0}, {"member": "n = 8 (Hf24Ce8O64)", "note": "Its own record lists a doubt. The cell that is listed as tetragonal is so only on average. It has distorted with the cell's own period, and only 50% of the Hf and Zr that could have eight bonds keep them. An undistorted tetragonal phase would lie higher.", "r²SCAN+rVV10": 14.8, "r²SCAN": 15.1, "PBEsol": 10.2, "LDA": -0.5, "HSE06": 17.2}, {"member": "n = 12 (Hf20Ce12O64)", "note": "The polar phase isn't kept in PBEsol and LDA. Its own record lists a doubt. The cell that is listed as the polar phase is strongly distorted, and lies 39% of the way to the tetragonal phase. The cell that is listed as tetragonal is so only on average. It has distorted with the cell's own period, and only 30% of the Hf and Zr that could have eight bonds keep them. An undistorted tetragonal phase would lie higher.", "r²SCAN": -10.0, "HSE06": -6.5}]}, {"quantity": "the polar phase's gap, in eV", "methods_and_checks": ["DFT, from structures that the learned potential PET-MAD proposed. Each semilocal functional has its own relaxations, and any other method is a single point on those of r²SCAN+rVV10. The gap counts a defect's level. The nearest checks against measurements follow. The HSE06 gap, against a film of Hf0.5Zr0.5O2: 6% too high on 1 value (mark 10%). This met our marks."], "members": [{"member": "n = 0 (Hf32O64)", "r²SCAN+rVV10": 4.98, "r²SCAN": 4.98, "PBEsol": 4.38, "LDA": 4.37, "HSE06": 6.14, "G₀W₀@r²SCAN": 6.47}, {"member": "n = 1 (Hf31CeO64)", "r²SCAN+rVV10": 2.43, "r²SCAN": 2.38, "PBEsol": 2.13, "LDA": 2.2, "HSE06": 4.07}, {"member": "n = 2 (Hf30Ce2O64)", "r²SCAN+rVV10": 2.39, "r²SCAN": 2.34, "PBEsol": 2.1, "LDA": 2.16, "HSE06": 4.02}, {"member": "n = 3 (Hf29Ce3O64)", "r²SCAN+rVV10": 2.35, "r²SCAN": 2.3, "PBEsol": 2.06, "LDA": 2.12, "HSE06": 3.96}, {"member": "n = 4 (Hf28Ce4O64)", "r²SCAN+rVV10": 2.3, "r²SCAN": 2.26, "PBEsol": 2.02, "LDA": 2.08, "HSE06": 3.89}, {"member": "n = 6 (Hf26Ce6O64)", "r²SCAN+rVV10": 2.23, "r²SCAN": 2.19, "PBEsol": 1.96, "LDA": 2.01, "HSE06": 3.8}, {"member": "n = 8 (Hf24Ce8O64)", "r²SCAN+rVV10": 2.22, "r²SCAN": 2.18, "PBEsol": 1.94, "LDA": 2.0, "HSE06": 3.76}, {"member": "n = 12 (Hf20Ce12O64)", "note": "The polar phase isn't kept in PBEsol and LDA. Its own record lists a doubt. The cell that is listed as the polar phase is strongly distorted, and lies 39% of the way to the tetragonal phase.", "r²SCAN+rVV10": 2.2, "r²SCAN": 2.16, "HSE06": 3.71}], "agreement": {"margin": 0.03, "all methods": {"on_each_member's_sign": {"agree": 8, "disagree": 0}, "on_each_pair's_order": {"agree": 24, "disagree": 0, "too_close_to_tell": 4}}, "r²SCAN against r²SCAN+rVV10": {"on_each_member's_sign": {"agree": 8, "disagree": 0}, "on_each_pair's_order": {"agree": 25, "disagree": 0, "too_close_to_tell": 3}, "mean_difference": -0.0388, "mean_absolute_difference_as_percent_of_the_mean_size": 1.5, "mean_absolute_difference_in_changes_between_members_as_percent_of_their_mean_size": 2.0}, "HSE06 against r²SCAN+rVV10": {"on_each_member's_sign": {"agree": 8, "disagree": 0}, "on_each_pair's_order": {"agree": 25, "disagree": 0, "too_close_to_tell": 3}, "mean_difference": 1.53, "mean_absolute_difference_as_percent_of_the_mean_size": 58.1, "mean_absolute_difference_in_changes_between_members_as_percent_of_their_mean_size": 19.9}, "PBEsol against r²SCAN+rVV10": {"on_each_member's_sign": {"agree": 7, "disagree": 0}, "on_each_pair's_order": {"agree": 19, "disagree": 0, "too_close_to_tell": 2}, "mean_difference": -0.33, "mean_absolute_difference_as_percent_of_the_mean_size": 12.2, "mean_absolute_difference_in_changes_between_members_as_percent_of_their_mean_size": 11.9}, "LDA against r²SCAN+rVV10": {"on_each_member's_sign": {"agree": 7, "disagree": 0}, "on_each_pair's_order": {"agree": 20, "disagree": 0, "too_close_to_tell": 1}, "mean_difference": -0.28, "mean_absolute_difference_as_percent_of_the_mean_size": 10.4, "mean_absolute_difference_in_changes_between_members_as_percent_of_their_mean_size": 13.7}}}, {"quantity": "the barrier to uniform reversal by the tetragonal structure, in meV per formula unit", "methods_and_checks": ["DFT, from structures that the learned potential PET-MAD proposed. Each semilocal functional has its own relaxations, and any other method is a single point on those of r²SCAN+rVV10. A barrier is its top over the starting state, so it leaves out the larger climb from any lower structure on the way. Barriers have no measured values. The nearest checks against measurements follow, for r²SCAN+rVV10. The steepest slope of a uniform reversal's energy against its polarisation, on the route where it's least, against the coercive fields along c of (111) HfO2 films with Ce, Y or Zr: 7.7 times as large on 5 values (mark 50%). This missed our marks. Films switch by nuclei and moving walls."], "members": [{"member": "n = 0 (Hf32O64)", "r²SCAN+rVV10": 85.6, "PBEsol": 79.8, "LDA": 78.9, "HSE06": 80.2, "RPA@r²SCAN": 83.9}, {"member": "n = 1 (Hf31CeO64)", "r²SCAN+rVV10": 78.2, "r²SCAN": 77.6, "PBEsol": 72.0, "LDA": 70.2, "HSE06": 73.1}, {"member": "n = 2 (Hf30Ce2O64)", "r²SCAN+rVV10": 72.3, "r²SCAN": 72.1, "PBEsol": 65.7, "LDA": 63.3, "HSE06": 67.4}, {"member": "n = 3 (Hf29Ce3O64)", "r²SCAN+rVV10": 63.0, "r²SCAN": 63.0, "PBEsol": 56.6, "LDA": 54.0, "HSE06": 59.2}, {"member": "n = 4 (Hf28Ce4O64)", "r²SCAN+rVV10": 60.5, "r²SCAN": 61.3, "PBEsol": 53.4, "LDA": 49.0, "HSE06": 56.5}, {"member": "n = 6 (Hf26Ce6O64)", "r²SCAN+rVV10": 40.7, "r²SCAN": 42.9, "PBEsol": 34.2, "LDA": 28.1, "HSE06": 39.0}, {"member": "n = 8 (Hf24Ce8O64)", "r²SCAN+rVV10": 26.1, "r²SCAN": 29.9, "PBEsol": 20.2, "LDA": 15.5, "HSE06": 25.4}, {"member": "n = 12 (Hf20Ce12O64)", "note": "The polar phase isn't kept in PBEsol and LDA. Its own record lists a doubt. The cell that is listed as the polar phase is strongly distorted, and lies 39% of the way to the tetragonal phase.", "r²SCAN": 8.5, "HSE06": 6.1}]}, {"quantity": "the barrier to uniform reversal across the cation planes, in meV per formula unit", "methods_and_checks": ["DFT, from structures that the learned potential PET-MAD proposed. Each semilocal functional has its own relaxations, and any other method is a single point on those of r²SCAN+rVV10. A barrier is its top over the starting state, so it leaves out the larger climb from any lower structure on the way. Barriers have no measured values. The nearest checks against measurements follow, for r²SCAN+rVV10. The steepest slope of a uniform reversal's energy against its polarisation, on the route where it's least, against the coercive fields along c of (111) HfO2 films with Ce, Y or Zr: 7.7 times as large on 5 values (mark 50%). This missed our marks. Films switch by nuclei and moving walls."], "members": [{"member": "n = 0 (Hf32O64)", "r²SCAN+rVV10": 167.7, "r²SCAN": 182.0, "PBEsol": 170.5, "LDA": 166.2, "HSE06": 200.1, "RPA@r²SCAN": 180.2}, {"member": "n = 1 (Hf31CeO64)", "r²SCAN+rVV10": 165.9, "r²SCAN": 179.7, "PBEsol": 168.7, "LDA": 164.9, "HSE06": 197.6}, {"member": "n = 2 (Hf30Ce2O64)", "r²SCAN+rVV10": 163.9, "r²SCAN": 177.3, "PBEsol": 164.2, "LDA": 159.0, "HSE06": 194.2}, {"member": "n = 3 (Hf29Ce3O64)", "r²SCAN+rVV10": 162.3, "r²SCAN": 175.3, "PBEsol": 163.5, "LDA": 160.5, "HSE06": 192.7}, {"member": "n = 4 (Hf28Ce4O64)", "r²SCAN+rVV10": 161.8, "r²SCAN": 174.4, "PBEsol": 163.8, "LDA": 161.7, "HSE06": 191.3}, {"member": "n = 6 (Hf26Ce6O64)", "r²SCAN+rVV10": 145.1, "r²SCAN": 157.3, "LDA": 146.0, "HSE06": 176.0}, {"member": "n = 8 (Hf24Ce8O64)", "r²SCAN+rVV10": 149.1, "r²SCAN": 161.3, "PBEsol": 153.7, "LDA": 152.9, "HSE06": 179.7}, {"member": "n = 12 (Hf20Ce12O64)", "note": "The polar phase isn't kept in PBEsol and LDA. Its own record lists a doubt. The cell that is listed as the polar phase is strongly distorted, and lies 39% of the way to the tetragonal phase.", "r²SCAN": 159.6, "HSE06": 178.5}]}, {"quantity": "the barrier on the lowest free path found, in meV per formula unit", "methods_and_checks": ["DFT, from structures that the learned potential PET-MAD proposed. Each semilocal functional has its own relaxations, and any other method is a single point on those of r²SCAN+rVV10. A barrier is its top over the starting state, so it leaves out the larger climb from any lower structure on the way. On a free path the rows of atoms needn't reverse in step, so its barrier depends on the cell's size. The main method is r²SCAN+rVV10. The other methods have only the saddle that is highest in the main one. Barriers have no measured values. The nearest checks against measurements follow, for r²SCAN+rVV10. The steepest slope of a uniform reversal's energy against its polarisation, on the route where it's least, against the coercive fields along c of (111) HfO2 films with Ce, Y or Zr: 7.7 times as large on 5 values (mark 50%). This missed our marks. Films switch by nuclei and moving walls."], "members": [{"member": "n = 0 (Hf32O64)", "r²SCAN+rVV10": 60.9, "r²SCAN": 65.4, "PBEsol": 60.0, "LDA": 59.7}, {"member": "n = 1 (Hf31CeO64)", "r²SCAN+rVV10": 61.5, "r²SCAN": 65.5, "PBEsol": 60.2, "LDA": 60.4}, {"member": "n = 2 (Hf30Ce2O64)", "r²SCAN+rVV10": 56.9, "r²SCAN": 61.6, "PBEsol": 56.6, "LDA": 55.7}, {"member": "n = 3 (Hf29Ce3O64)", "note": "Its own record lists a doubt. In r²SCAN and PBEsol no saddle was found near the free path's top, so it has no value there.", "r²SCAN+rVV10": 57.2, "LDA": 56.1}, {"member": "n = 4 (Hf28Ce4O64)", "note": "Its rows are in step at its top. Its own record lists a doubt. In r²SCAN no saddle was found near the free path's top, so it has no value there.", "r²SCAN+rVV10": 57.8, "PBEsol": 50.9, "LDA": 45.9}, {"member": "n = 6 (Hf26Ce6O64)", "note": "Its own record lists a doubt. r²SCAN+rVV10 found no saddle near the free path's top, which was only relaxed across PET-MAD's path, and wasn't relaxed in other functionals. The free path's top lies at 1.03 eV a cell in PET-MAD and 0.82 in r²SCAN+rVV10, where an atom has moved 0.84 Å from the path. So the search is a poor guide here, and it wasn't tested that this saddle still joins the two states.", "r²SCAN+rVV10": 25.7, "HSE06": 30.6}, {"member": "n = 8 (Hf24Ce8O64)", "r²SCAN+rVV10": 19.2, "r²SCAN": 20.7, "PBEsol": 13.7, "LDA": 7.9, "HSE06": 19.8}, {"member": "n = 12 (Hf20Ce12O64)", "note": "The polar phase isn't kept in PBEsol and LDA. Not every route had a reversed state to search towards. Its own record lists a doubt. The cell that is listed as the polar phase is strongly distorted, and lies 39% of the way to the tetragonal phase.", "r²SCAN": 1.4, "HSE06": 1.2}]}, {"quantity": "the polarisation that reverses by the tetragonal structure, in μC/cm²", "methods_and_checks": ["DFT, from structures that the learned potential PET-MAD proposed. Each semilocal functional has its own relaxations, and any other method is a single point on those of r²SCAN+rVV10. The nearest checks against measurements follow, for r²SCAN+rVV10. The polarisation by the tetragonal route, against spontaneous ones inferred from Y-doped HfO2 films: 12% off on 3 values (mark 20%). This met our marks. That polarisation, against √3 times the remanent one of (111) HfO2 films with Ce, Y or Zr: 2.1 times as large on 5 values (mark 20%); the changes are 46% off; 2 of 2 go the right way. This missed our marks. A remanent value counts only the part of a film that is polar and switches."], "members": [{"member": "n = 0 (Hf32O64)", "r²SCAN+rVV10": 53.9, "r²SCAN": 52.2, "PBEsol": 54.4, "LDA": 56.9}, {"member": "n = 1 (Hf31CeO64)", "r²SCAN+rVV10": 53.0, "r²SCAN": 50.9, "PBEsol": 53.1, "LDA": 55.5}, {"member": "n = 2 (Hf30Ce2O64)", "r²SCAN+rVV10": 51.7, "r²SCAN": 49.7, "PBEsol": 51.8, "LDA": 54.1}, {"member": "n = 3 (Hf29Ce3O64)", "r²SCAN+rVV10": 50.3, "r²SCAN": 48.2, "PBEsol": 50.3, "LDA": 52.4}, {"member": "n = 4 (Hf28Ce4O64)", "r²SCAN+rVV10": 48.9, "r²SCAN": 46.9, "PBEsol": 48.8, "LDA": 50.7}, {"member": "n = 6 (Hf26Ce6O64)", "r²SCAN+rVV10": 45.6, "r²SCAN": 43.7, "PBEsol": 45.1, "LDA": 46.3}, {"member": "n = 8 (Hf24Ce8O64)", "r²SCAN+rVV10": 41.4, "r²SCAN": 39.8, "PBEsol": 40.6, "LDA": 41.1}, {"member": "n = 12 (Hf20Ce12O64)", "note": "The polar phase isn't kept in PBEsol and LDA. Its own record lists a doubt. The cell that is listed as the polar phase is strongly distorted, and lies 39% of the way to the tetragonal phase."}]}, {"quantity": "the polarisation that reverses across the cation planes, in μC/cm²", "methods_and_checks": ["DFT, from structures that the learned potential PET-MAD proposed. Each semilocal functional has its own relaxations, and any other method is a single point on those of r²SCAN+rVV10. The nearest checks against measurements follow, for r²SCAN+rVV10. The polarisation by the tetragonal route, against spontaneous ones inferred from Y-doped HfO2 films: 12% off on 3 values (mark 20%). This met our marks. That polarisation, against √3 times the remanent one of (111) HfO2 films with Ce, Y or Zr: 2.1 times as large on 5 values (mark 20%); the changes are 46% off; 2 of 2 go the right way. This missed our marks. A remanent value counts only the part of a film that is polar and switches."], "members": [{"member": "n = 0 (Hf32O64)", "r²SCAN+rVV10": 68.2, "r²SCAN": 69.3, "PBEsol": 67.7, "LDA": 67.4}, {"member": "n = 1 (Hf31CeO64)", "r²SCAN+rVV10": 68.5, "r²SCAN": 69.9, "PBEsol": 68.4}, {"member": "n = 2 (Hf30Ce2O64)", "r²SCAN+rVV10": 69.2, "r²SCAN": 70.6, "PBEsol": 69.3, "LDA": 69.0}, {"member": "n = 3 (Hf29Ce3O64)", "r²SCAN+rVV10": 70.4, "r²SCAN": 71.7, "PBEsol": 70.5, "LDA": 70.5}, {"member": "n = 4 (Hf28Ce4O64)", "r²SCAN+rVV10": 71.2, "r²SCAN": 72.5, "PBEsol": 71.4, "LDA": 71.6}, {"member": "n = 6 (Hf26Ce6O64)", "r²SCAN+rVV10": 73.0, "r²SCAN": 74.3, "PBEsol": 73.8, "LDA": 74.6}, {"member": "n = 8 (Hf24Ce8O64)", "r²SCAN+rVV10": 75.5, "r²SCAN": 76.5, "PBEsol": 76.7, "LDA": 78.4}, {"member": "n = 12 (Hf20Ce12O64)", "note": "The polar phase isn't kept in PBEsol and LDA. Its own record lists a doubt. The cell that is listed as the polar phase is strongly distorted, and lies 39% of the way to the tetragonal phase.", "r²SCAN": 83.6}]}]}